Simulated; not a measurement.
{"material": "Al(111) on Pt₂Si(100) (ThH₂ structure)", "family": "metal films on ceramics with which they would react", "design": {"metal": "Al(111)", "substrate": "Pt2Si(100)"}, "interface": "Al(111) on Pt₂Si(100) (ThH₂ structure)", "metal_structure": "fcc", "model": "A clean film on a clean face, at 0 K. It is strained to a common cell with at least six of its atoms to a layer, and never to a smaller one or a multiple of that, even where the two lattices match, so it usually meets the face at many different sites. The work of adhesion is the work to part them, or twice the metal's surface energy if that is less. The contact angle follows from it by the Young–Dupré equation.", "method": "r²SCAN+rVV10 with PAW at 450 eV, in the DFT code. The learned potential PET-MAD searched for the face's reconstruction and the film's placing, and DFT relaxed the lowest that it found, with the ceramic's lower half held and the film's outer layers rigid. There is no dipole correction. Each material's crystal and surface energy, and an insulator's band edges, were calculated once beforehand, and aren't among this design's timed runs.", "check_against_measurements": {"summary": "This method failed its check. On 45 pairs that would react, changes in the work of adhesion were 1.3 J/m² from those of liquid drops, mostly read at second hand, where 0.45 was allowed and predicting none gives 0.94. Under half of the large changes had the right sign. The drops' works were divided by 0.78, for temperature. A real drop lies on the products of its reaction, while this film lies on the unreacted crystal. The angle was not scored, and the height and any barrier are unchecked.", "properties": {}}, "work_of_adhesion_J_per_m2": 2.06, "work_to_part_J_per_m2": 2.93, "work_to_part_before_sides_relax_J_per_m2": 3.57, "work_to_part_by_PET_MAD_J_per_m2": 2.53, "given_back_as_sides_relax_J_per_m2": {"film": 0.18, "ceramic": 0.45}, "contact_angle_degrees": 0, "metal_surface_energy_J_per_m2": 1.03, "ceramic_surface_energy_mean_of_both_faces_J_per_m2": 2.01, "first_layer_above_highest_ceramic_atom_angstrom": 1.91, "first_layer_to_nearest_ceramic_atom": {"Al–Pt": {"least_angstrom": 2.45, "mean_angstrom": 2.56, "film_atoms": 14, "film_atoms_near_the_least": 14, "near_means_within_angstrom": 0.35}, "Al–Si": {"least_angstrom": 2.54, "mean_angstrom": 3.04, "film_atoms": 14, "film_atoms_near_the_least": 7, "near_means_within_angstrom": 0.35}}, "in_the_top_angstrom_of_a_cell_of_the_bare_face": "1 Si and 2 Pt", "area_angstrom2": 93.4, "film_principal_strains": [0.0116, -0.0433], "angle_as_laid_between_film_shortest_in_plane_bond_and_face_shortest_repeat_degrees": 8.6, "k_mesh": [3, 3, 1], "crystals": ["Pt₂Si is indexed in I4/mmm, with a = 3.935 Å, c = 5.933 Å, as DFT relaxed it. It started from the Crystallography Open Database's entry 1539010, which PET-MAD relaxed first."], "structure_relaxed_by_PET_MAD": {"cell_angstrom": [[7.869, 5.933, 0.0], [-7.869, 5.933, 0.0], [0.0, 0.0, 28.257]], "elements": ["Pt", "Pt", "Pt", "Pt", "Pt", "Pt", "Pt", "Pt", "Si", "Si", "Si", "Si", "Pt", "Pt", "Pt", "Pt", "Pt", "Pt", "Pt", "Pt", "Si", "Si", "Si", "Si", "Pt", "Pt", "Pt", "Pt", "Pt", "Pt", "Pt", "Pt", "Si", "Si", "Si", "Si", "Pt", "Pt", "Pt", "Pt", "Pt", "Pt", "Pt", "Pt", "Si", "Si", "Si", "Si", "Pt", "Pt", "Pt", "Pt", "Pt", "Pt", "Pt", "Pt", "Si", "Si", "Si", "Si", "Al", "Al", "Al", "Al", "Al", "Al", "Al", "Al", "Al", "Al", "Al", "Al", "Al", "Al", "Al", "Al", "Al", "Al", "Al", "Al", "Al", "Al", "Al", "Al", "Al", "Al", "Al", "Al", "Al", "Al", "Al", "Al", "Al", "Al", "Al", "Al", "Al", "Al", "Al", "Al", "Al", "Al", "Al", "Al", "Al", "Al", "Al", "Al", "Al", "Al", "Al", "Al", "Al", "Al", "Al", "Al"], "positions_angstrom": [[5.899, 4.548, 5.615], [1.964, 4.548, 5.615], [-5.905, 4.548, 5.615], [-1.97, 4.548, 5.615], [-1.97, 7.312, 5.616], [-5.905, 7.312, 5.616], [1.964, 7.312, 5.616], [5.899, 7.312, 5.616], [-3.938, 5.931, 5.5], [7.866, 5.931, 5.5], [-0.003, 5.931, 5.5], [3.931, 5.931, 5.5], [-3.936, 7.428, 7.544], [-0.002, 1.495, 7.544], [-0.002, 7.428, 7.544], [3.933, 7.428, 7.544], [3.933, 4.436, 7.544], [-0.002, 4.436, 7.544], [-0.002, 10.369, 7.544], [-3.936, 4.436, 7.544], [-1.969, 8.898, 7.466], [1.966, 2.966, 7.466], [1.966, 8.898, 7.466], [-1.969, 2.966, 7.466], [5.902, 4.45, 9.503], [1.967, 4.45, 9.503], [-5.902, 4.45, 9.503], [-1.967, 4.45, 9.503], [-1.967, 7.416, 9.503], [1.967, 1.483, 9.503], [1.967, 7.416, 9.503], [-1.967, 1.483, 9.503], [-3.935, 5.933, 9.503], [0.0, 0.0, 9.503], [-0.0, 5.933, 9.503], [3.935, 5.933, 9.503], [-3.9, 7.423, 11.483], [-0.008, 1.515, 11.456], [0.035, 7.374, 11.499], [3.891, 7.498, 11.468], [3.943, 4.374, 11.451], [-0.021, 4.411, 11.478], [0.027, 10.341, 11.491], [-3.944, 4.51, 11.531], [-1.929, 8.865, 11.564], [1.971, 2.958, 11.499], [1.966, 8.925, 11.69], [-2.0, 2.987, 11.525], [5.856, 4.521, 13.565], [2.014, 4.354, 13.588], [-5.748, 4.671, 13.708], [-2.237, 4.174, 13.767], [-1.489, 7.716, 13.81], [-5.903, 7.484, 13.54], [1.814, 7.248, 13.699], [5.878, 7.34, 13.532], [-3.598, 6.169, 13.436], [7.904, 5.911, 13.324], [-0.22, 5.699, 13.416], [3.846, 5.958, 13.257], [-3.048, 14.408, 15.64], [-1.296, 16.579, 15.976], [-7.669, 12.855, 15.742], [-1.929, 11.936, 15.748], [-0.094, 14.093, 15.011], [1.315, 16.155, 15.973], [-4.862, 12.354, 15.834], [0.908, 11.517, 15.84], [2.589, 13.652, 15.931], [-3.812, 9.828, 15.248], [-5.9, 14.883, 15.616], [-4.131, 16.896, 15.738], [5.214, 13.204, 15.921], [-0.887, 9.431, 15.662], [-4.618, 13.949, 18.062], [-2.929, 16.035, 18.119], [-1.255, 18.209, 18.153], [-3.479, 11.381, 18.046], [-1.801, 13.519, 18.013], [-0.13, 15.612, 18.223], [-6.31, 11.843, 18.129], [-0.681, 10.969, 18.082], [0.968, 13.109, 18.092], [2.701, 15.225, 18.144], [-7.418, 14.381, 18.034], [2.145, 10.533, 18.09], [3.802, 12.652, 18.194], [-2.373, 8.892, 18.063], [-6.134, 13.401, 20.454], [-4.447, 15.52, 20.454], [-2.761, 17.639, 20.454], [-5.009, 10.859, 20.454], [-3.323, 12.978, 20.454], [-1.637, 15.096, 20.454], [0.049, 17.215, 20.454], [-2.199, 10.435, 20.454], [-0.513, 12.554, 20.454], [1.174, 14.673, 20.454], [-1.075, 7.892, 20.454], [0.612, 10.011, 20.454], [2.298, 12.13, 20.454], [3.984, 14.249, 20.454], [-3.136, 14.532, 22.757], [-1.45, 16.65, 22.757], [-7.632, 12.836, 22.757], [-2.012, 11.989, 22.757], [-0.325, 14.108, 22.757], [1.361, 16.227, 22.757], [-4.822, 12.413, 22.757], [0.799, 11.565, 22.757], [2.485, 13.684, 22.757], [-3.698, 9.87, 22.757], [-5.946, 14.955, 22.757], [-4.26, 17.074, 22.757], [5.296, 13.26, 22.757], [-0.887, 9.446, 22.757]]}, "structure_relaxed_by_DFT": {"cell_angstrom": [[7.869, 5.933, 0.0], [-7.869, 5.933, 0.0], [0.0, 0.0, 28.257]], "elements": ["Pt", "Pt", "Pt", "Pt", "Pt", "Pt", "Pt", "Pt", "Si", "Si", "Si", "Si", "Pt", "Pt", "Pt", "Pt", "Pt", "Pt", "Pt", "Pt", "Si", "Si", "Si", "Si", "Pt", "Pt", "Pt", "Pt", "Pt", "Pt", "Pt", "Pt", "Si", "Si", "Si", "Si", "Pt", "Pt", "Pt", "Pt", "Pt", "Pt", "Pt", "Pt", "Si", "Si", "Si", "Si", "Pt", "Pt", "Pt", "Pt", "Pt", "Pt", "Pt", "Pt", "Si", "Si", "Si", "Si", "Al", "Al", "Al", "Al", "Al", "Al", "Al", "Al", "Al", "Al", "Al", "Al", "Al", "Al", "Al", "Al", "Al", "Al", "Al", "Al", "Al", "Al", "Al", "Al", "Al", "Al", "Al", "Al", "Al", "Al", "Al", "Al", "Al", "Al", "Al", "Al", "Al", "Al", "Al", "Al", "Al", "Al", "Al", "Al", "Al", "Al", "Al", "Al", "Al", "Al", "Al", "Al", "Al", "Al", "Al", "Al"], "positions_angstrom": [[5.899, 4.548, 5.615], [1.964, 4.548, 5.615], [-5.905, 4.548, 5.615], [-1.97, 4.548, 5.615], [-1.97, 7.312, 5.616], [-5.905, 7.312, 5.616], [1.964, 7.312, 5.616], [5.899, 7.312, 5.616], [-3.938, 5.931, 5.5], [7.866, 5.931, 5.5], [-0.003, 5.931, 5.5], [3.931, 5.931, 5.5], [-3.936, 7.428, 7.544], [-0.002, 1.495, 7.544], [-0.002, 7.428, 7.544], [3.933, 7.428, 7.544], [3.933, 4.436, 7.544], [-0.002, 4.436, 7.544], [-0.002, 10.369, 7.544], [-3.936, 4.436, 7.544], [-1.969, 8.898, 7.466], [1.966, 2.966, 7.466], [1.966, 8.898, 7.466], [-1.969, 2.966, 7.466], [5.902, 4.45, 9.503], [1.967, 4.45, 9.503], [-5.902, 4.45, 9.503], [-1.967, 4.45, 9.503], [-1.967, 7.416, 9.503], [1.967, 1.483, 9.503], [1.967, 7.416, 9.503], [-1.967, 1.483, 9.503], [-3.935, 5.933, 9.503], [0.0, 0.0, 9.503], [0.0, 5.933, 9.503], [3.935, 5.933, 9.503], [-3.894, 7.401, 11.517], [-0.009, 1.482, 11.444], [0.04, 7.412, 11.481], [3.885, 7.456, 11.463], [3.936, 4.382, 11.44], [-0.013, 4.404, 11.482], [0.016, 10.342, 11.481], [-3.93, 4.47, 11.513], [-1.943, 8.864, 11.523], [1.974, 2.937, 11.493], [1.973, 8.926, 11.616], [-1.993, 2.954, 11.45], [5.837, 4.528, 13.522], [2.011, 4.342, 13.548], [-5.77, 4.608, 13.602], [-2.073, 4.113, 13.615], [-1.537, 7.739, 13.738], [-5.943, 7.428, 13.499], [1.86, 7.304, 13.616], [5.869, 7.302, 13.459], [-3.548, 6.084, 13.446], [7.894, 5.892, 13.326], [-0.176, 5.746, 13.411], [3.829, 5.928, 13.271], [-3.018, 14.459, 15.539], [-1.32, 16.611, 15.893], [-7.681, 12.887, 15.668], [-1.897, 11.975, 15.687], [-0.112, 14.202, 14.868], [1.315, 16.213, 15.937], [-4.859, 12.399, 15.798], [0.923, 11.551, 15.773], [2.546, 13.701, 15.88], [-3.802, 9.872, 15.294], [-5.904, 14.904, 15.572], [-4.163, 16.919, 15.687], [5.17, 13.203, 15.842], [-0.933, 9.43, 15.603], [-4.606, 13.982, 18.046], [-2.934, 16.073, 18.078], [-1.264, 18.232, 18.099], [-3.483, 11.414, 18.025], [-1.8, 13.562, 17.979], [-0.14, 15.648, 18.17], [-6.314, 11.882, 18.089], [-0.685, 11.004, 18.042], [0.962, 13.141, 18.072], [2.69, 15.261, 18.106], [-7.436, 14.412, 17.987], [2.133, 10.572, 18.071], [3.789, 12.68, 18.163], [-2.386, 8.916, 18.015], [-6.132, 13.422, 20.405], [-4.446, 15.541, 20.405], [-2.759, 17.66, 20.405], [-5.008, 10.879, 20.405], [-3.322, 12.998, 20.405], [-1.635, 15.117, 20.405], [0.051, 17.236, 20.405], [-2.197, 10.456, 20.405], [-0.511, 12.574, 20.405], [1.175, 14.693, 20.405], [-1.073, 7.913, 20.405], [0.613, 10.032, 20.405], [2.299, 12.151, 20.405], [3.986, 14.27, 20.405], [-3.134, 14.552, 22.708], [-1.448, 16.671, 22.708], [-7.631, 12.857, 22.708], [-2.01, 12.01, 22.708], [-0.324, 14.128, 22.708], [1.362, 16.247, 22.708], [-4.82, 12.433, 22.708], [0.8, 11.586, 22.708], [2.487, 13.705, 22.708], [-3.696, 9.891, 22.708], [-5.945, 14.976, 22.708], [-4.258, 17.095, 22.708], [5.297, 13.281, 22.708], [-0.886, 9.467, 22.708]]}, "work_of_adhesion_is_capped": "The calculated work to part is larger than the metal's own work of cohesion, so the work of adhesion is the latter. The work to part is the interface's, and a margin of under about 0.1 J/m² doesn't settle which would break first.", "notes_on_the_results": {"warnings": ["The ceramic's top, from which the height is taken, is at its highest Pt, and 0.23 Å above the bare face's. Of the atoms in its outer 1 Å, 6 of 8 Pt have risen by 0.13 to 0.34 Å and 2 of 4 Si have sunk by 0.18 to 0.23 Å. The rest have kept their heights within 0.1 Å.", "By PET-MAD's energies of known phases, these two would react, by 0.52 eV an atom. This is their contact before any new phase has grown."]}, "run_times": ["search of a film's placings with PET-MAD (116 atoms): 132 s on 16 vCPUs (AMD EPYC).", "r²SCAN+rVV10 relaxation of a slab, 5 runs (56 to 116 atoms): 43 to 2,092 s each on 16 vCPUs (AMD EPYC, Intel Xeon)."]}